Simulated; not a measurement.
{"formula": "InAs", "space_group": "F-43m", "property": "point defect", "of": {"defect": "N on As's site"}, "method": {"name": "HSE06 supercell at one k-point, with the atoms relaxed from where r²SCAN+rVV10 left them after a search in PBEsol, and corrected for its size, with r²SCAN+rVV10's changes of energy in a larger supercell of 128 atoms", "program": "VASP 6.6.1, with our DFT code for the band gap and the permittivities, and pydefect 0.10.1 for the correction", "known_error": "This sort of defect wasn't checked systematically, but donors' levels deeper than 0.1 eV were 0.3 eV from measured ones on average, and anion vacancies' 0.5 eV; those tests had no larger supercell and no relaxation in the hybrid."}, "notes": ["Charges from +2 to −2 were calculated, in a supercell of 54 atoms whose images lie 12.9 Å apart. There, at one mean-value k-point, away from Γ, VASP relaxed 14 defect structures with PBEsol, and then, with r²SCAN+rVV10, the best at each charge that the defect held. A relaxation stops, often at its first step in the second functional, once it is predicted to gain under 4 meV more in the first or 8 meV in the second, and that gain is counted. One that runs out of steps may have up to 50 meV left. The size correction (after Kumagai and Oba) uses a static permittivity of 14.9, from our DFT code's perturbation theory with r²SCAN. That functional gives this crystal a direct gap of only 0.15 eV, so the permittivity is a rough one, from a coarse k-mesh that avoids the points of high symmetry.", "An electron that might trap itself beside it wasn't sought. Only the nearest neighbours are listed, so longer bonds may be left out."], "caution": "The crystal's structure or ground state is in some doubt; see the notes after the results.", "structure": {"cell": {"a": 6.082}, "sites": [["In", "4a", 0, 0, 0], ["As", "4c", 0.25, 0.25, 0.25]], "relaxed_in": "r²SCAN+rVV10", "starting_structure": "a measured one from the Crystallography Open Database"}, "values": {"host_band_gap_eV": 0.43, "stable_charges": [0], "transition_levels": []}, "ground_state": {"method": "r²SCAN+rVV10", "program": "our DFT code", "energy_above_hull_meV_per_atom": 0, "magnetic_order": "none"}, "notes_on_the_results": {"notes": ["VASP then relaxed the perfect cell and five of the defect's structures in HSE06, on the same lattice but without dispersion forces. The perfect cell's atoms hardly moved. The valence-band top is the perfect cell's highest level, moved by r²SCAN's step from its k-point to the true top, and the gap of 0.4 eV is HSE06's by our DFT code.", "With r²SCAN+rVV10, VASP also relaxed the states that are stable or nearly so in a larger supercell, of 128 atoms whose images lie 17.2 Å apart, and corrected them likewise. That changed their energies by −0.17 eV at 0. HSE06 wasn't run in that cell, and its energies at those charges are given the same changes.", "The defect is neutral at every Fermi level, with no level found in the gap. No positive state was found to be stable in the gap. No negative state was found to be stable in the gap.", "Counting from the valence-band top, the study from r²SCAN+rVV10's energies, in the same gap, has no level in the gap.", "At a charge of 0, it has 4 In at 2.28 Å, where As had 4 In at 2.63 Å.", "The defect's own relaxation in HSE06 gained 0.02 eV at +2, 0.02 eV at +1, 0.00 eV at 0, 0.01 eV at −1 and 0.01 eV at −2.", "The remaining notes are on the crystal's structure and ground state.", "In r²SCAN+rVV10, a gap as narrow as this crystal's is often half the real one, or less."]}, "run_times": {"this_property": ["Our DFT code, r²SCAN single point, 2 runs (2 atoms): 2 s (6×6×6 k-mesh) and 6 s (9×9×9 k-mesh) on 4 vCPUs (AMD EPYC 9R45).", "Our DFT code, r²SCAN single point with band energies, 4 runs (2 atoms, 7×7×7 k-mesh): from 3 s (bands at 2 k-points) to 5 s (bands at 4 k-points) on 4 vCPUs, summing to 16 s.", "Our DFT code, HSE06 single point with band energies, 2 runs (2 atoms, 7×7×7 k-mesh): 5 s (bands at 1 k-point) and 17 s (bands at 2 k-points) on 16 vCPUs (AMD EPYC).", "Our DFT code, r²SCAN DFPT permittivity and Born charges with their ground state (2 atoms, 5×5×5 k-mesh): 16 s on 4 vCPUs (Intel Xeon Platinum 8488C).", "Our DFT code, r²SCAN DFPT Γ-point phonons with their ground state (2 atoms, 5×5×5 k-mesh): 31 s on 4 vCPUs (Intel Xeon Platinum 8259CL).", "pydefect, finite-size charge corrections, 20 runs: 2 to 3 s each on 4 vCPUs, summing to 41 s.", "Its runs, timed or not, include those on the perfect crystal, and the semilocal search for the defect's structures."]}}